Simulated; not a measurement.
{"formula": "Rb2Be3S4", "space_group": "Ibam", "property": "spin–orbit splittings at the band edges", "method": {"name": "r²SCAN with spin–orbit coupling", "program": "dft", "known_error": "In our tests on 11 semiconductors with no atom heavier than tellurium, r²SCAN's split-off energies were typically 5% under the measured ones (in Carrier and Wei, arXiv:cond-mat/0403409), while its gaps are usually too narrow, and its spin splittings have had only one test against measurement (Sakano et al., arXiv:1205.3005)."}, "notes": ["The bands, and so the gap, were made self-consistent with spin–orbit coupling, with no atom moved.", "The crystal has an inversion, which with time reversal keeps every level twofold, so no band's spins are split.", "Coordinates of k are in the reciprocal axes of the conventional cell.", "The remaining notes are on the crystal's structure and ground state.", "The gap in r²SCAN is typically 20 to 30% too narrow, by our tests."], "values": {"r²SCAN_gap_without_the_coupling_eV": 3.82, "r²SCAN_gap_with_the_coupling_eV": 3.81, "valence_top_at": "Γ", "conduction_bottom_at": "zone-boundary point k = (0, 0, 1)", "valence_spin_splitting_meV": 0, "valence_spin_splitting_coefficient_α_eV_Å": 0, "conduction_spin_splitting_meV": 0, "conduction_spin_splitting_coefficient_α_eV_Å": 0}, "structure": {"cell": {"a": 5.258, "b": 10.355, "c": 13.254}, "sites": [["Rb", "8j", 0.2337, 0.3784, 0], ["Be", "4a", 0, 0, 0.25], ["Be", "8g", 0, 0.2646, 0.25], ["S", "16k", 0.225, 0.1324, 0.1633]], "relaxed_in": "r²SCAN", "starting_structure": "a guess, made by putting other elements into another crystal's structure, and relaxing or resizing it with learned potentials"}, "ground_state": {"method": "r²SCAN", "program": "dft", "energy_above_hull_meV_per_atom": 0, "magnetic_order": "none"}, "notes_on_the_results": {"notes": ["Without the coupling, neither edge is a threefold level that lies clear of the other bands, so no split-off energy is given."]}, "run_times": {"this_property": ["r²SCAN+SOC single point with band energies (18 atoms, 45 k-points, with a search for the band edges over many further k-points): 12 s on 16 vCPUs (Intel Xeon)."]}}